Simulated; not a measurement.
{"formula": "PtV3O9", "space_group": "C2/c", "property": "Bader charges", "method": {"name": "r²SCAN, with Bader's analysis of the density", "program": "our DFT code", "known_error": "In our tests on over 100 crystals, our DFT code's and VASP's mean charges of an element differed by 0.01 e in the median, and by about 0.3 e at most, in perchlorates, where our DFT code's match a calculation with all the electrons."}, "notes": ["Sites are numbered by element in the order of the structure's list, and are given only where an element's atoms differ by 0.05 e or more.", "A Bader charge is not an oxidation state: in a salt it's usually smaller, and in an alloy it also counts how the atoms share the space.", "Our own script averages the atoms' charges, and gives any maximum of the density on a bond between two like atoms of a non-metal or metalloid to those atoms.", "Electrons between the atoms, as in an electride, count as an atom's unless the density has a maximum there.", "The values leave out spin–orbit coupling.", "The remaining notes are on the crystal's structure and ground state.", "Without a U, r²SCAN can turn an insulating oxide or halide with moments into a metal.", "r²SCAN can give a metal moments that are too large, or that the real one lacks, and can choose the wrong order."], "caution": "The crystal's structure or ground state is in some doubt; see the notes after the results.", "structure": {"cell": {"a": 13.905, "b": 7.009, "c": 9.99, "beta": 126.4}, "sites": [["Pt", "4c", 0.25, 0.25, 0], ["V", "4e", 0, 0.4775, 0.25], ["V", "8f", 0.1231, 0.1014, 0.1844], ["O", "4a", 0, 0, 0], ["O", "8f", 0.0761, 0.3291, 0.2015], ["O", "8f", 0.0977, 0.3865, 0.9173], ["O", "8f", 0.1576, 0.035, 0.8458], ["O", "8f", 0.2391, 0.1263, 0.1745]], "relaxed_in": "r²SCAN", "starting_structure": "a calculated one from the Alexandria database"}, "values": {"mean_charges_e": {"Pt": 1.74, "V": 2.26, "O": -0.95}, "charges_of_unlike_sites_e": {"O1": -1.04, "O2": -1.03, "O3": -0.91, "O4": -0.91, "O5": -0.89}, "mean_basin_volumes_Å3": {"Pt": 12.8, "V": 7.9, "O": 16.7}}, "ground_state": {"method": "r²SCAN", "program": "our DFT code", "energy_above_hull_meV_per_atom": 55, "magnetic_order": "ferromagnetic", "kind_of_order_is_decided_in_this_method": false}, "notes_on_the_results": {"notes": ["The basins leave out 5% of the cell, where the density is under 0.001 electrons per bohr³.", "The remaining notes are on the crystal's structure and ground state.", "The search of magnetic orders also led to another form, with space group P-1 and 16.03 Å³ per atom, which is 14 meV per atom lower, and which the energy above the hull doesn't count.", "The magnetic order is undecided, since the lowest states are too close to rank with confidence.", "The ground state's Fermi level lies about 0.8 eV above a gap of about 0.8 eV, with 2 electrons between them for every 26 atoms."]}, "run_times": {"this_property": ["Our DFT code, r²SCAN single point with Bader charges (26 atoms, 245 k-points, spin-polarised): 87 s on 16 vCPUs (AMD EPYC)."]}}